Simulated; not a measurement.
{"subject": "Diffusion of one S adatom on monolayer 1T-ZrS₂", "series": ["Adatoms on monolayer 1T-ZrS₂, in which the adatom changes", "S adatoms on free-standing monolayers, in which the monolayer changes"], "substrate": "The cell has Zr₁₆S₃₂ and one adatom, in 14.71 × 14.71 Å at 60°, and is 18.4 Å high. The sheet is free-standing, with no atom held, and its unstrained r²SCAN+rVV10 lattice constant is 3.678 Å. The clean slab was relaxed in each semilocal method, also from one random shake, which found nothing lower by over 0.02 eV.", "method": {"r²SCAN+rVV10": "Plane-wave PAW in the DFT code, with a cutoff of 450 eV (the middle of a smooth one), 2 × 2 k-points centred on Γ, Gaussian smearing of 0.01 eV extrapolated to zero, and a dipole correction. Spin is collinear, with a free moment. Each site and saddle is converged to 0.03 eV/Å on DFT's own forces, and each saddle's DFT curvature along its path is negative or nearly zero, unless a doubt says otherwise. Forces had an SCF tolerance of 1e-6 eV an atom, which is looser than the default. Each energy had the default, and the program's search for lower electronic states.", "rev-vdW-DF2": "Converged in the same way at its own lattice constant (-0.4%), with a cutoff of 420 eV. Its points began at r²SCAN+rVV10's, and it had no search of its own for other sites or paths.", "PBEsol": "Converged in the same way at its own lattice constant (-1.2%), with a cutoff of 420 eV. Its points began at r²SCAN+rVV10's, and it had no search of its own for other sites or paths.", "HSE06+D3(BJ)": "Single points on r²SCAN+rVV10's structures, at 420 eV, with the search for lower electronic states. D3 has its published weights, under which its coefficients can jump along a path, so the barriers are HSE06's without it. Only each route's highest saddle was repeated.", "search": "The learned potential PET-MAD-S v1.6.0 and then PET-OMat-S v1.0.0, corrected to this case's 18 r²SCAN+rVV10 points, proposed the structures. From 8 unlike places it found 3 sites and traced 5 paths between sites. Exchange with the surface's atoms isn't covered. Every energy here is DFT's, but which sites a saddle joins, and the stability of each point in other directions, rest on that corrected potential.", "left_out": "The energies have no zero-point or thermal part, and no spin–orbit coupling. The cell is neutral, and the surface has no defects but those named."}, "known_errors": ["Against 87 measured barriers on flat faces, mostly of metals, r²SCAN+rVV10's median error is 26% (0.08 eV), more often too high than too low, which misses our mark of 20%. Between cases that share an adatom or a substrate and differ by over 0.1 eV, it has the right order in 169 of 186 pairs, with a mean error of 47% of the mean difference. The measurements have errors too, and those of different laboratories sometimes differ severalfold. Only 9 of them aren't on metals (Ge(001), Si(001), TiO2(110), graphene), and there the median error is 31% (0.09 eV), or 26% in PBEsol.", "Against 26 measured adsorption energies of metal atoms, nearly all on metals, r²SCAN+rVV10's median error is 26% (0.53 eV; always guessing the measured median gives 15%), and it binds too strongly in 21. That misses our mark of 10%.", "A harder search from other starts, begun on another potential, was made for 10 random cases of this sort. It changed 1 of 8 barriers by over 0.03 eV (+0.03 eV), and 1 more had a value in only one of the searches. Rearranged structures are only met by chance, and it met one over 0.1 eV below the usual search's lowest in none of those cases. In one its lowest site was 0.4 eV (15%) higher.", "In 5 random cases on sheets, a wider cell changed barriers by a mean of 0.01 eV (2% of their mean size) and at most 0.02 eV, and adsorption energies by a mean of 0.03 eV (1% of their mean size) and at most 0.08 eV. In 1 case the larger cell gave no barrier."], "meanings": "An adsorption energy is from the clean slab and the free atom, and is negative where the atom binds. A barrier for hopping is the highest saddle on the lowest route that was found from the adatom's lowest site to a copy of it, less that site's energy. A structure counts as rearranged, and not as a site, if an atom of the slab has left its place, or if the adatom lies over 2 Å below where it would touch the slab from above (by covalent radii).", "energies_eV": {"barrier for hopping, in the easiest direction": {"r²SCAN+rVV10": 0.611, "rev-vdW-DF2": 0.552, "PBEsol": 0.498, "HSE06": 0.682}, "adsorption energy": {"r²SCAN+rVV10": -2.289, "rev-vdW-DF2": -2.481, "PBEsol": -2.847, "HSE06+D3(BJ)": -2.482}}, "agreement_between_methods": ["The barrier for hopping spans 0.184 eV among these 4 methods, or 31% of their mean size.", "The adsorption energy spans 0.558 eV among these 4 methods, or 22% of their mean size.", "They agree on the sign of each energy that more than one of them gives."], "rates_per_second": {"about": "At 25, 100, 250 and 400 °C, for crossing one copy of that saddle from the site that its barrier counts from, by transition-state theory with no tunnelling or recrossing. Every method takes r²SCAN+rVV10's prefactors, which treat the adatom alone, on a held slab, as a quantum harmonic oscillator. The prefactors haven't been checked against measurements, and an error of 0.1 eV in a barrier changes a rate 49-fold at 25 °C and 5.6-fold at 400 °C.", "hopping, in the easiest direction": {"prefactor": "1.2e13, 1.2e13, 1.2e13, 1.1e13 (from vibrations of 6.3, 7.8 and 11.1 THz at the site, and 4.5 and 10.8 THz across the saddle)", "r²SCAN+rVV10": "5.8e2, 6.7e4, 1.5e7, 3.0e8", "rev-vdW-DF2": "5.7e3, 4.2e5, 5.6e7, 8.4e8", "PBEsol": "4.7e4, 2.2e6, 1.8e8, 2.1e9", "HSE06": "3.6e1, 7.3e3, 3.1e6, 8.9e7", "fastest_over_slowest": "1.3e3, 3.1e2, 59, 24"}}, "routes_in_r²SCAN+rVV10": {"barrier for hopping, in the easiest direction": "Routes of this height span the whole plane. On the corrected potential one of them has 4 moves, of 0.8, 1.3, 0.8 and 1.6 Å, and advances by (1.9, -3.2) Å."}, "sites_and_saddles_in_r²SCAN+rVV10": {"lowest site": {"nearest_neighbours_A": "1 S at 2.07, 1 Zr at 2.62, 1 Zr at 2.63", "height_over_the_clean_slab's_outermost_atom_A": 0.66, "most_displaced_atom_of_the_slab": "S, by 1.22 Å, with its neighbours 1 S at 2.07, 1 Zr at 2.62, 1 Zr at 2.63 Å", "adatom's_Bader_charge_e": -0.52, "adatom's_Hirshfeld_moment_muB": 0.0, "highest_filled_and_lowest_empty_level_at_the_sampled_k_points_from_the_vacuum_eV": {"r²SCAN+rVV10": [-6.72, -5.26], "HSE06+D3(BJ)": [-7.05, -5.08]}, "atoms_around_the_adatom_A": "S 0.00 0.00 0.00; S 2.07 0.00 0.01; Zr 1.04 1.83 -1.56; Zr -0.95 -1.25 -2.11; S -2.81 -0.14 -0.69; S -0.95 3.14 -0.56; S -0.85 -3.37 -0.66; S -0.67 0.94 -3.35; Zr 3.03 -1.25 -2.10; Zr -2.65 1.99 -2.13; S 1.04 -2.16 -3.38"}, "saddle of the hop": {"energy_over_the_lowest_site_eV": 0.611, "place": "1.0 Å from the site above a chalcogen of the lower plane", "nearest_neighbours_A": "2 S at 2.31, 1 Zr at 2.38", "height_over_the_clean_slab's_outermost_atom_A": 0.97, "most_displaced_atom_of_the_slab": "S, by 0.41 Å", "adatom's_Bader_charge_e": -0.28, "adatom's_Hirshfeld_moment_muB": 0.0, "highest_filled_and_lowest_empty_level_at_the_sampled_k_points_from_the_vacuum_eV": {"r²SCAN+rVV10": [-6.52, -5.25], "HSE06+D3(BJ)": [-6.84, -5.06]}, "adatom's_rough_share_of_the_motion_along_the_path": 0.76, "atoms_around_the_adatom_A": "S 0.00 0.00 0.00; S 1.08 1.90 -0.75; S -1.11 -1.89 -0.75; Zr -0.97 0.56 -2.09; S 2.78 -1.60 -0.93; S -2.95 1.70 -0.90; Zr 0.90 -2.65 -2.33; Zr 2.75 0.55 -2.34; S 0.80 -0.46 -3.64"}, "other site 1": {"energy_over_the_lowest_site_eV": 0.166, "place": "a bond's middle", "nearest_neighbours_A": "1 S at 2.03, 1 Zr at 2.52", "height_over_the_clean_slab's_outermost_atom_A": 1.44, "most_displaced_atom_of_the_slab": "Zr, by 0.56 Å", "adatom's_Bader_charge_e": -0.31, "adatom's_Hirshfeld_moment_muB": 0.0, "highest_filled_and_lowest_empty_level_at_the_sampled_k_points_from_the_vacuum_eV": {"r²SCAN+rVV10": [-6.44, -5.23]}, "atoms_around_the_adatom_A": "S 0.00 0.00 0.00; S 1.30 0.75 -1.37; Zr -0.83 -0.48 -2.33; S -0.92 -2.85 -1.34; S -2.92 0.63 -1.34; S 2.83 -2.61 -1.44; S -0.85 3.75 -1.44"}}, "clean_surface": {"band_edges_on_a_Γ_centred_3x3_mesh_from_the_vacuum_eV": {"r²SCAN+rVV10": [-6.8, -5.26], "HSE06+D3(BJ)": [-7.11, -5.08]}, "the_same_at_the_k_points_of_the_adatom's_runs,_which_can_miss_the_edges": {"r²SCAN+rVV10": [-6.8, -5.27], "HSE06+D3(BJ)": [-7.11, -5.08]}}, "free_atom": {"moment_muB": {"r²SCAN+rVV10": 2.0, "rev-vdW-DF2": 2.0, "PBEsol": 2.0, "HSE06+D3(BJ)": 2.0}}, "run_times": ["r²SCAN+rVV10 scan of a sheet's lattice constant in the DFT code (3 atoms): 15 s on 8 vCPUs (AMD EPYC).", "r²SCAN+rVV10 relaxation of a clean slab (48 atoms): 91 s on 16 vCPUs (AMD EPYC).", "search for sites and paths on the learned potential PET-MAD-S v1.6.0 (49 atoms): 69 s on 8 vCPUs (AMD EPYC).", "r²SCAN+rVV10 single points that steer the search in the DFT code, 5 runs (49 atoms): 14 to 17 s each on one H100.", "search for sites and paths on the learned potential PET-OMat-S v1.0.0, corrected to the DFT points so far, 2 runs (49 atoms): 79 to 83 s each on 8 vCPUs (Intel Xeon).", "r²SCAN+rVV10 points that settle a minimum, and its search for lower states, in the DFT code, 2 runs (49 atoms): 27 to 63 s each on one H100.", "r²SCAN+rVV10 points that settle a saddle, and its search for lower states, in the DFT code (49 atoms): 49 s on one H100.", "r²SCAN+rVV10 single point of a clean slab, with the search for lower states, in the DFT code (48 atoms): 91 s on 16 vCPUs (AMD EPYC).", "r²SCAN+rVV10 states of a free atom in the DFT code (1 atoms): 236 s on 8 vCPUs (AMD EPYC).", "r²SCAN+rVV10 single point of a clean slab, for its band edges, in the DFT code (48 atoms): 8 s on one H200.", "r²SCAN+rVV10 single points for the adatom's vibrations in the DFT code, 2 runs (49 atoms): 17 to 33 s each on one H100.", "rev-vdW-DF2 scan of a sheet's lattice constant in the DFT code (3 atoms): 20 s on 8 vCPUs (AMD EPYC).", "rev-vdW-DF2 relaxation of a clean slab, 2 runs (48 atoms): 13 to 60 s each on 16 vCPUs (AMD EPYC).", "rev-vdW-DF2 single point of a clean slab, with the search for lower states, in the DFT code (48 atoms): 45 s on 16 vCPUs (AMD EPYC).", "rev-vdW-DF2 states of a free atom in the DFT code (1 atoms): 130 s on 8 vCPUs (AMD EPYC).", "rev-vdW-DF2 points that settle a minimum, and its search for lower states, in the DFT code, 2 runs (49 atoms): 19 to 33 s each on one H100.", "rev-vdW-DF2 points that settle a saddle, and its search for lower states, in the DFT code (49 atoms): 41 s on one H100.", "PBEsol scan of a sheet's lattice constant in the DFT code (3 atoms): 11 s on 8 vCPUs (AMD EPYC).", "PBEsol relaxation of a clean slab, 2 runs (48 atoms): 12 to 39 s each on 16 vCPUs (AMD EPYC).", "PBEsol single point of a clean slab, with the search for lower states, in the DFT code (48 atoms): 30 s on 16 vCPUs (AMD EPYC).", "PBEsol states of a free atom in the DFT code (1 atoms): 37 s on 8 vCPUs (AMD EPYC).", "PBEsol points that settle a minimum, and its search for lower states, in the DFT code, 2 runs (49 atoms): 23 to 28 s each on one H100.", "PBEsol points that settle a saddle, and its search for lower states, in the DFT code (49 atoms): 55 s on one H100.", "HSE06+D3(BJ) single point of a clean slab, with the search for lower states, in the DFT code (48 atoms): 27 s on one H200.", "HSE06+D3(BJ) states of a free atom in the DFT code (1 atoms): 141 s on 8 vCPUs (AMD EPYC 9755).", "HSE06+D3(BJ) single point of a clean slab, for its band edges, in the DFT code (48 atoms): 14 s on one H200.", "HSE06+D3(BJ) single points, with the search for lower states, in the DFT code (49 atoms): 41 s on one H100."]}